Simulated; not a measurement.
{"formula": "BaScPuO6", "space_group": "P-31c", "property": "effective masses", "method": {"name": "r²SCAN without spin–orbit coupling or phonons, as the bare bands' conductivity masses, averaged over each edge's carriers at 300 K", "program": "The DFT code and BoltzTraP2 26.3.1"}, "notes": ["A carrier's mass is the harmonic mean over directions.", "The distance to the next band is the least at one k-point, among the states within 0.1 eV of the edge.", "A density-of-states mass is that of one band with both spins which would hold as many carriers.", "The moments are held in their order, which a real crystal may have lost at 300 K. Another order, even of nearly the same energy, can halve or double a heavy mass.", "In reality an actinide's 5f bands are much changed by spin–orbit coupling and by correlation, which are left out, so the figures for any edge that is made of them are only a rough guide.", "The remaining notes are on the crystal's structure and ground state.", "A partly filled 5f shell has several states in r²SCAN, and a calculation can end in one that is up to 0.1 eV per atom above the lowest, with another gap and another ranking of the magnetic orders.", "r²SCAN puts the filled 5f levels of plutonium too high and the empty ones too low, so the real gap may be much wider than r²SCAN's, as it was by 1.5 to 2 eV in our tests of three dioxides.", "With spin–orbit coupling a gap in r²SCAN is usually too narrow, so it needn't be nearer the real one than the gap without.", "r²SCAN can choose the wrong magnetic order, or give one to a crystal that really has none."], "caution": "Some of these results are doubtful; see the notes after them.", "structure": {"cell": {"a": 5.537, "c": 11.258}, "sites": [["Ba", "2b", 0, 0, 0], ["Sc", "2c", "1/3", "2/3", 0.25], ["Pu", "2d", "2/3", "1/3", 0.25], ["O", "12i", 0.0152, 0.3845, 0.6526]], "relaxed_in": "r²SCAN", "starting_structure": "a calculated one from the Alexandria database"}, "values": {"electron_mass_mₑ": 24, "electron_masses_by_direction_mₑ": {"in the ab plane": 23, "along c": 27}, "electron_density_of_states_mass_mₑ": 16, "effective_density_of_conduction_states_at_300_K_per_cm3": 1.6e+21, "conduction_bottom_at": "M", "distance_to_the_next_conduction_band_of_its_spin_eV": 0.0, "distance_to_the_conduction_bottom_of_the_other_spin_eV": 0.16, "hole_mass_mₑ": 3.3, "hole_masses_by_direction_mₑ": {"in the ab plane": 4.9, "along c": 2.0}, "hole_density_of_states_mass_mₑ": 2.1, "effective_density_of_valence_states_at_300_K_per_cm3": 7.6e+19, "valence_top_at": "Γ", "distance_to_the_next_valence_band_of_its_spin_eV": 0.09, "distance_to_the_valence_top_of_the_other_spin_eV": 0.14}, "ground_state": {"method": "r²SCAN", "program": "dft", "energy_above_hull_meV_per_atom": 58, "magnetic_order": "ferromagnetic", "kind_of_order_is_decided_in_this_method": false}, "notes_on_the_results": {"notes": ["A check of the slopes at some points suggests that the interpolation makes the electrons about 8% too heavy.", "The remaining notes are on the crystal's structure and ground state.", "The ground state's moments on plutonium are the spins alone, without the orbital moments that spin–orbit coupling brings. The real moments on plutonium, and their order, may be quite different, or they may vanish.", "The magnetic order is undecided, since the lowest states are too close to rank with confidence.", "The gap depends on the order: in r²SCAN and on the same k-points, another state, with opposed spins and no net moment, has a gap that is 0.08 eV wider."], "on_the_method": {"known_error": "We have no test on magnets or on bands as narrow as its electrons' and holes', whose masses depend strongly on the functional, and whose real carriers often hop as small polarons."}}, "run_times": {"this_property": ["r²SCAN single point with band energies, 5 runs (18 atoms, 196 k-points, spin-polarised): from 23 s (bands at 35 k-points) to 92 s (bands at 320 k-points) on 16 vCPUs (Intel Xeon), summing to 4.8 min.", "BoltzTraP2, band interpolation and Boltzmann transport (18 atoms, 24 bands, 205 irreducible k-points): 9 s on 4 vCPUs (AMD EPYC).", "Together these used 78 vCPU-minutes."]}}